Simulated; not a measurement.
{"formula": "Sr2TiVO6", "space_group": "C2/m", "property": "altermagnetism and spin splitting", "method": {"name": "r²SCAN+U (U = 1.4 eV on Ti and 1 eV on V)", "program": "dft", "known_error": "Its classing of a given order agreed with a second analysis for all 137 antiferromagnets in our tests, so it is as sure as the calculated order and structure."}, "notes": ["The remaining notes are on the crystal's structure and ground state.", "r²SCAN+U can choose the wrong magnetic order, or give one to a crystal that really has none.", "A U can give moments to a compound with one d electron that really has none, as it does the metal SrVO₃, and VO₂, whose ions really pair.", "With a U, an order of the d orbitals can distort a crystal far more than it really does."], "values": {"is_altermagnet": false, "largest_spin_moment_within_a_sphere_μB": 0.77}, "structure": {"cell": {"a": 9.515, "b": 5.499, "c": 5.451, "beta": 124.85}, "sites": [["Sr", "4i", 0.2503, 0, 0.7503], ["Ti", "2a", 0, 0, 0], ["V", "2d", 0, 0.5, 0.5], ["O", "4i", 0.2493, 0, 0.2552], ["O", "8j", 0.0031, 0.2519, 0.749]], "relaxed_in": "r²SCAN+U (U = 1.4 eV on Ti and 1 eV on V)", "starting_structure": "a calculated one from the Alexandria database"}, "ground_state": {"method": "r²SCAN+U", "program": "dft", "energy_above_hull_meV_per_atom": 9, "magnetic_order": "antiferromagnetic"}, "notes_on_the_results": {"notes": ["In the calculated order, spins are opposed in all of the V–V pairs at 5.45 Å and in 2/5 at 5.50 Å. The real crystal's pattern can be another.", "It isn't an altermagnet, since a translation takes one spin's atoms to the other's, which makes the two spins' bands the same at every k-point. None of the orders that were searched is one.", "The remaining notes are on the crystal's structure and ground state.", "The crystal's structure is within 0.1 Å of space group Fm-3m.", "The crystal's relaxation began in space group Fm-3m with 10 atoms in the primitive cell, and didn't keep that symmetry."]}}